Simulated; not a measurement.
{"formula": "Hf2MoCo3", "space_group": "P6_3/mmc", "property": "relaxed structure and formation energy", "method": {"name": "r²SCAN", "program": "dft", "known_error": "On magnetic metals in our tests, it missed measured formation enthalpies by 0.08 eV per atom and volumes by 2% on average. Its competing phases and elements may have used any of our builds. Put on one zero, their energies agreed within 0.13 meV per atom in nine of ten, but about one magnetic run in fifty ended in another state."}, "notes": ["A learned potential took the relaxation's first steps, and DFT finished it. No distortion of lower symmetry was looked for, except any that an order of spins or orbitals brings, so the crystal may be unstable against one.", "The values with spin–orbit coupling rest on a further run, with no atom moved and the spins started along c. All the others leave it out.", "The hull is built from a list of measured and predicted phases of these elements, in the same method. Most of those were relaxed by a learned potential and then loosely by DFT, which in a few left the potential's cell as it was.", "In our tests the cohesive energies of 22 transition metals missed by 0.4 eV per atom on average, and a compound carries its elements' errors in proportion.", "The states at the Fermi level are averaged over about 0.1 eV.", "The formation energy is relative to hcp Hf, bcc Mo and ferromagnetic fcc Co (lower in r²SCAN than its usual form).", "Our list of phases has no other structure of this formula, so none was compared.", "r²SCAN puts the magnetic metals Cr, Fe and Co too low in energy beside many of their compounds, so one that has been made can seem unstable, most of all where that element is among its competing phases. In our tests, the formation energies of CoSb, Co₂P, Zr₂Co, HfCo₂, FeGe, FeSi and Cr₃Si lay about 0.1 to 0.2 eV per atom above measured ones, but those of Pt's alloys with Cr or Fe (CrPt₃, FePt, FePt₃ and Fe₃Pt) lay about as far below.", "r²SCAN can give a metal moments that are too large, or that the real one lacks, and can choose the wrong order."], "caution": "Some of these results are doubtful; see the notes after them.", "values": {"formation_energy_eV_per_atom": -0.191, "energy_above_hull_meV_per_atom": 95, "cohesive_energy_eV_per_atom": 5.61, "band_gap_eV": 0.0, "states_at_fermi_level_per_eV_per_atom": 0.58, "unenhanced_sommerfeld_coefficient_mJ_per_K2_per_mol_of_atoms": 1.36, "density_g_per_cm3": 11.82, "volume_Å3_per_atom": 14.75, "magnetic_order": "antiferromagnetic", "kind_of_order_is_decided_in_this_method": true, "net_moment_μB_per_formula_unit": 0.0, "formation_energy_with_spin_orbit_eV_per_atom": -0.196, "band_gap_with_spin_orbit_eV": 0.0, "states_at_fermi_level_with_spin_orbit_per_eV_per_atom": 0.58, "dimensions_of_bonding": 3, "is_polar": false, "nearest_neighbours_Å": {"Co–Co": 2.42, "Mo–Co": 2.52, "Hf–Co": 2.87}, "neighbours": {"Hf": "9 Co (3 at 2.87 and 6 at 2.94 Å), 3 Mo at 2.95 Å and 4 Hf (1 at 3.05 and 3 at 3.07 Å)", "Mo": "6 Co at 2.52 Å and 6 Hf at 2.95 Å [icosahedron]", "Co": "4 Co (2 at 2.42 and 2 at 2.61 Å), 2 Mo at 2.52 Å and 6 Hf (2 at 2.87 and 4 at 2.94 Å) [icosahedron]"}, "lowest_mixture_of_other_formulas": [{"formula": "HfCo", "space_group": "Pm-3m", "share_of_atoms": 0.549, "formation_energy_eV_per_atom": -0.412, "structure_is_from": "the Materials Project"}, {"formula": "Hf6Co23", "space_group": "Fm-3m", "share_of_atoms": 0.284, "formation_energy_eV_per_atom": -0.211, "structure_is_from": "the Materials Project"}, {"formula": "Mo", "share_of_atoms": 0.167}], "energy_above_that_mixture_meV_per_atom": 95}, "structure": {"cell": {"a": 5.033, "c": 8.07}, "sites": [["Hf", "4f", "1/3", "2/3", 0.0609], ["Mo", "2a", 0, 0, 0], ["Co", "6h", 0.8272, 0.6544, 0.25]], "relaxed_in": "r²SCAN", "before_relaxation": {"source": "a calculated one, made by putting other elements into a structure from the Materials Project or the Crystallography Open Database and relaxing it with the learned potential PET-OMat", "space_group": "P6_3/mmc", "cell": {"a": 5.029, "c": 7.991}, "sites": [["Hf", "4f", "1/3", "2/3", 0.0631], ["Mo", "2a", 0, 0, 0], ["Co", "6h", 0.8274, 0.6548, 0.25]]}}, "notes_on_the_results": {"notes": ["In its magnetic order, a distortion strains the crystal by up to 1.3% and shifts atoms by up to 0.04 Å, which is averaged out in the structure that is given."]}, "run_times": {"relaxation_and_ground_state": ["The learned potential PET-OMat, first guess at the structure, which DFT may not use (12 atoms): 11 s on 4 vCPUs (Intel Xeon).", "r²SCAN single point, 5 runs (12 atoms): from 7 s (320 k-points, light settings) to 22 s (320 k-points, spin-polarised, light settings) on 4 vCPUs (AMD EPYC), summing to 66 s.", "r²SCAN single point, 14 runs (spin-polarised): from 12 s to 64 s (both of those: 12 atoms, 320 k-points, light settings) on 16 vCPUs (AMD EPYC), summing to 7.6 min.", "r²SCAN relaxation, 5 runs: from 10 s (12 atoms, 320 k-points, 6 steps) to 96 s (24 atoms, 120 k-points, spin-polarised, 6 steps) on 16 vCPUs, summing to 3.5 min.", "r²SCAN single point with band energies (24 atoms, 240 k-points, bands at 137 k-points, spin-polarised): 1.8 min on 16 vCPUs (AMD EPYC).", "r²SCAN single point with density of states (24 atoms, 54 k-points, 432-point k-mesh for the density of states, spin-polarised): 38 s on 16 vCPUs (AMD EPYC).", "r²SCAN+SOC single point with density of states (24 atoms, 54 k-points, 432-point k-mesh for the density of states): 3.6 min on 16 vCPUs (AMD EPYC).", "Together these used 4.6 vCPU-hours."]}}